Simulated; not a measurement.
{"formula": "Zn3(BO3)2", "space_group": "C2/c", "property": "orbital make-up of the electronic states", "method": {"name": "r²SCAN, with Löwdin's projections of the states", "program": "our DFT code", "known_error": "In our tests on 61 crystals, our DFT code and VASP agreed within 0.05 eV on a centre and 1 point on a share nine times in ten, but another choice of orbitals often changes a share by 10 to 60% of itself, and typically moves a centre by 0.1 eV, or by 0.3 for an early metal's d and 0.7 for a metal's p."}, "notes": ["Our DFT code projects the states on free atoms' orbitals, made orthogonal by Löwdin's method, and our own script averages over energy, so counts and shares are approximate.", "A shell's centre is the mean energy of the middle 80% of its filled states, over all its element's atoms, and its marks are the means around their 10% and 90% points. Its count includes its share of the bonds, so a formally empty shell has one too.", "What a shell has below the lowest energy that is counted, as in the 2s bands of N, O and F, is left out, so its count can be short.", "In our tests against measurement (in arXiv:1505.05245 and arXiv:2007.11150), r²SCAN put the d states of Zn and Cd 1.6 to 3.2 eV too high.", "Energies are from the valence-band top, and states are counted down to −12 eV, or −17 for Zn 3d. A shell may have gaps between its marks, so its centre is a mean and needn't be a level. Weight in a distant band can pull a mark far out, and the centre too.", "The shares of the highest filled and the lowest empty state are means over any states that are degenerate with them. Those within 0.3 eV can differ, since a flatter band nearby can outweigh that state.", "The remaining notes are on the crystal's structure and ground state.", "The gap in r²SCAN is typically 20 to 30% too narrow, by our tests."], "caution": "Some of these results are doubtful; see the notes after them.", "structure": {"cell": {"a": 23.779, "b": 5.034, "c": 8.407, "beta": 103.23}, "sites": [["Zn", "8f", 0.0499, 0.1754, 0.1771], ["Zn", "8f", 0.1271, 0.3166, 0.8795], ["Zn", "8f", 0.2091, 0.3081, 0.211], ["B", "8f", 0.0654, 0.3231, 0.538], ["B", "8f", 0.1871, 0.1851, 0.5196], ["O", "8f", 0.0364, 0.1977, 0.3994], ["O", "8f", 0.0805, 0.1812, 0.6812], ["O", "8f", 0.0811, 0.4131, 0.0404], ["O", "8f", 0.1629, 0.3244, 0.3788], ["O", "8f", 0.1843, 0.0876, 0.0199], ["O", "8f", 0.2153, 0.3154, 0.6596]], "relaxed_in": "r²SCAN", "starting_structure": "a measured one from the Crystallography Open Database"}, "values": {"filled_shells": {"Zn 3d": {"electrons_per_atom": 9.9, "centre_eV": -4.31, "lower_mark_eV": -5.8, "upper_mark_eV": -2.2}, "B 2p": {"electrons_per_atom": 1.0, "centre_eV": -4.87, "lower_mark_eV": -6.5, "upper_mark_eV": -2.4}, "O 2p": {"electrons_per_atom": 5.2, "centre_eV": -3.36, "lower_mark_eV": -6.7, "upper_mark_eV": -0.7}}, "shares_within_0.3_eV_of_the_valence_band_top_percent": {"O 2p": 87, "Zn 3d": 11, "the rest": 2}, "shares_within_0.3_eV_of_the_conduction_band_bottom_percent": {"O 2p": 5, "the rest": 95}, "shares_of_the_highest_filled_state_percent": {"O 2p": 85, "Zn 3d": 13, "the rest": 1}, "shares_of_the_lowest_empty_state_percent": {"O 2p": 2, "the rest": 97}}, "ground_state": {"method": "r²SCAN", "program": "our DFT code", "energy_above_hull_meV_per_atom": 28, "magnetic_order": "none"}, "notes_on_the_results": {"notes": ["The rest of the states lies in shells that aren't named, such as most elements' outer s, or in no orbital, as between the atoms. At the conduction-band bottom it is so large that the named shells are a poor description. Most metals' empty p shells aren't projected on, so their neighbours' counts and shares take in part of that weight."]}, "run_times": {"this_property": ["Our DFT code, r²SCAN single point with density of states (44 atoms, 75 k-points, 847-point k-mesh for the density of states): 2.9 min on 16 vCPUs (AMD EPYC)."]}}